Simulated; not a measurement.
{"formula": "K4Cu3Br10", "space_group": "I4/mmm", "property": "band gap", "method": {"name": "HSE06, without phonons or spin–orbit coupling", "program": "dft", "known_error": "In our tests HSE06 left no gap in two magnets that are measured to have one of about 1 eV or more."}, "notes": ["The calculation keeps the crystal's symmetry, so it could miss a gap that needs orbitals or charges to order, or atoms to pair.", "The remaining notes are on the crystal's structure and ground state.", "Without a U, r²SCAN+rVV10 can turn an insulating oxide or halide with moments into a metal.", "r²SCAN+rVV10 can give a metal moments that are too large, or that the real one lacks, and can choose the wrong order."], "caution": "Some of these results are doubtful; see the notes after them.", "values": {"band_gap_eV": 0.0, "sizes_of_the_largest_moments_within_atomic_spheres_μB": {"Cu": 0.39, "Br": 0.11}}, "structure": {"cell": {"a": 5.053, "c": 36.373}, "sites": [["K", "4e", 0, 0, 0.3003], ["K", "4e", 0, 0, 0.4315], ["Cu", "2a", 0, 0, 0], ["Cu", "4e", 0, 0, 0.1414], ["Br", "4c", 0, 0.5, 0], ["Br", "4e", 0, 0, 0.0695], ["Br", "4e", 0, 0, 0.2111], ["Br", "8g", 0, 0.5, 0.1376]], "relaxed_in": "r²SCAN+rVV10", "starting_structure": "a calculated one from the Alexandria database"}, "ground_state": {"method": "r²SCAN+rVV10", "program": "dft", "energy_above_hull_meV_per_atom": 23, "band_gap_eV": 0.0, "magnetic_order": "ferrimagnetic", "kind_of_order_is_decided_in_this_method": false}, "notes_on_the_results": {"notes": ["Neither spin has a gap at the Fermi level in HSE06.", "HSE06's run for the gap ends with other moments than the ground state's: the net moment per formula unit goes from 0.42 to 1.20 μB.", "The remaining notes are on the crystal's structure and ground state.", "The magnetic order is undecided, since the lowest states are too close to rank with confidence."]}, "run_times": {"this_property": ["HSE06 single point with band energies (17 atoms, 49 k-points, bands at 4 k-points, spin-polarised): 90 s on 16 vCPUs (AMD EPYC).", "PBEsol+U single point (17 atoms, 9 k-points, spin-polarised): 12 s on 4 vCPUs (Intel Xeon).", "HSE06 single point (17 atoms, 49 k-points, spin-polarised): 1.8 min on 16 vCPUs (Intel Xeon).", "Together these used 54 vCPU-minutes."]}}